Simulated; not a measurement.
{"material": "amorphous Ga₀.₆Zr₀.₄O₁.₄₆N₀.₁₆ on monolayer WSe₂", "family": "amorphous insulators on monolayer channels", "design": {"channel": "WSe2", "host": "Ga", "guest": "Zr", "share": 0.4, "nitrogen": 0.1}, "what": "one periodic stack of amorphous Ga₀.₆Zr₀.₄O₁.₄₆N₀.₁₆ and monolayer WSe₂, with two interfaces", "formula": "Ga30W12Zr20H8N8O77Se24", "method": "A stack is periodic, with one perfect trigonal prismatic sheet of 12 formula units between the two faces of a film of the insulator. The film was melted and quenched alone by the learned potential PET-MAD, with every mass set to 25 u, and four hydrogens on each face, which extra anions balance (two H₂O in an oxide). Restraints kept it within 21 Å, the anions apart, and each hydrogen on an anion near its face. That potential, with D3's dispersion, laid the sheet on the film and set the stack's height. Then r²SCAN+rVV10 relaxed its atoms for up to about eight steps at Γ, and r²SCAN at one other k-point lined up the sheet and the film's middle by the potentials at their atoms. The insulator's edges are medians over 6 cells of the glass alone, which PET-MAD quenched and r²SCAN relaxed. They are from PBE0 with 1/ε∞ of exact exchange, in one snapshot of PET-MAD's zero-point and 300 K vibrations. The sheet is cut from the 2H crystal, as r²SCAN+rVV10 relaxes that. Its edges are the free sheet's in HSE06, each moved as spin–orbit coupling moves r²SCAN's. The code is our DFT code, but for the crystal, the spin–orbit shifts and the glass's ε∞, which are VASP's.", "check_against_measurements": {"summary": "This method failed its check, against 20 barriers for holes by photoemission on MoS₂ and WS₂ of one or more layers. A change of insulator was 1.31 eV off (root mean square), where 0.5 was allowed and predicting no change gives 1.28. The values were 1.0 eV off, and the worst, one each of TiO₂ and ZnO, 2.5 eV. Three changes of channel on silica were 0.95 eV off, against 0.57. Six conduction edges by internal photoemission were from 0.4 eV too low to 1.4 eV too high. These figures are from before hydrogen was tethered to the anions in the melt. The channel's gap, which the barrier for electrons subtracts, is unchecked, as are the density, the permittivity and the bonds.", "properties": {}}, "caveats": ["The barriers rest on the dipoles of the film's faces, which the potential and the assumed amount of hydrogen set, and the standard errors leave that out. The potential feels no long-range field, and nothing keeps a film unpolarised. So a stack's barriers are for the film's middle, between faces whose own can differ by 2 eV. An insulator that is grown on a sheet may meet it quite differently, and its screening of the sheet's gap isn't included.", "A stack has a gap if r²SCAN gives it over 0.3 eV at its one k-point. The others are averaged in, and the mean is unsound if they are the majority.", "By our own rule, a cell is partly crystallised if its cations' strongest Bragg peak is over half a perfect crystal's. Glassy ones have 0.15 to 0.4 of it, and some lie between.", "The hybrid's gaps of these glasses can miss those of real films by about 2 eV either way. Silica's is 9.9 eV against a measured 8.9 (Afanas'ev and Stesmans, 2000).", "The quick quench leaves defects in some films, such as molecules of water, or silicon with under four anions."], "this_stack": {"electron_barrier_ev": 0.812, "hole_barrier_ev": 2.305, "r2scan_gap_at_one_k_point_ev": 2.013}, "mean_of_all_stacks": {"electron_barrier_ev": 0.635, "hole_barrier_ev": 2.481, "percent_with_a_gap": 100.0}, "partly_crystallised": false, "strongest_bragg_peak_of_the_cations": 0.214, "closest_pair_across_without_hydrogen": {"atoms": "Se–O", "angstrom": 2.96}, "hydrogens_on_no_anion": 0, "oxygens_with_two_or_more_hydrogens": 0, "quench_ps": 14.4, "structure_from_learned_potential": {"lattice_angstrom": [[11.424, 0.0, 0.0], [-5.712, 9.894, 0.0], [0.0, 0.0, 25.623]], "sites_fractional": [["W", 0.1722, 0.6634, 0.0668], ["Se", 0.837, 0.3287, 0.0012], ["Se", 0.8363, 0.3302, 0.1309], ["W", 0.337, 0.9958, 0.0664], ["Se", 0.0052, 0.6631, 0.0026], ["Se", 0.0029, 0.6622, 0.1309], ["W", 0.1711, 0.1633, 0.0666], ["Se", 0.8384, 0.8309, 0.0014], ["Se", 0.8358, 0.8283, 0.1311], ["W", 0.3371, 0.4966, 0.0659], ["Se", 0.0028, 0.1612, 0.0027], ["Se", 0.0036, 0.163, 0.1314], ["W", 0.5035, 0.8293, 0.0662], ["Se", 0.1702, 0.4966, 0.0015], ["Se", 0.1708, 0.4959, 0.1314], ["W", 0.5037, 0.3306, 0.0653], ["Se", 0.171, 0.9968, 0.0017], ["Se", 0.1711, 0.997, 0.1316], ["W", 0.6697, 0.6636, 0.065], ["Se", 0.3359, 0.3294, 0.0009], ["Se", 0.3386, 0.331, 0.131], ["W", 0.8356, 0.9954, 0.0668], ["Se", 0.5025, 0.6629, 0.0004], ["Se", 0.5039, 0.6625, 0.1308], ["W", 0.6701, 0.1623, 0.0661], ["Se", 0.3372, 0.8295, 0.0013], ["Se", 0.3377, 0.83, 0.1317], ["W", 0.8362, 0.4957, 0.0656], ["Se", 0.5034, 0.1624, 0.0011], ["Se", 0.5039, 0.1645, 0.1305], ["W", 0.0046, 0.8308, 0.0667], ["Se", 0.6703, 0.4965, 0.0001], ["Se", 0.6709, 0.4985, 0.1291], ["W", 0.0036, 0.3298, 0.0666], ["Se", 0.6703, 0.9957, 0.0012], ["Se", 0.6695, 0.996, 0.1314], ["N", 0.1607, 0.9866, 0.5272], ["Ga", 0.4342, 0.7987, 0.5384], ["O", 0.6893, 0.4858, 0.6637], ["N", 0.8106, 0.6861, 0.5354], ["O", 0.4213, 0.4864, 0.6535], ["Zr", 0.139, 0.437, 0.836], ["O", 0.6948, 0.1024, 0.5185], ["O", 0.2073, 0.2621, 0.721], ["Zr", 0.9553, 0.9022, 0.7297], ["N", 0.8337, 0.6152, 0.4283], ["Zr", 0.4226, 0.833, 0.6474], ["O", 0.9773, 0.8712, 0.376], ["O", 0.8022, 0.1493, 0.7411], ["Zr", 0.0944, 0.7391, 0.6886], ["O", 0.0943, 0.4448, 0.3558], ["Ga", 0.1606, 0.6791, 0.4619], ["Ga", 0.7113, 0.0261, 0.3677], ["Zr", 0.5935, 0.1624, 0.5655], ["O", 0.12, 0.0918, 0.8742], ["O", 0.4402, 0.1737, 0.5265], ["O", 0.4167, 0.6877, 0.5967], ["O", 0.0118, 0.0828, 0.772], ["O", 0.4523, 0.2513, 0.3327], ["O", 0.8736, 0.9252, 0.4663], ["Zr", 0.1685, 0.3294, 0.3178], ["N", 0.5816, 0.5584, 0.7547], ["O", 0.9754, 0.3508, 0.6783], ["O", 0.5218, 0.8887, 0.7982], ["O", 0.3104, 0.3465, 0.2684], ["O", 0.3349, 0.1161, 0.7858], ["Zr", 0.9537, 0.8035, 0.4654], ["Zr", 0.8227, 0.6453, 0.6152], ["Ga", 0.6684, 0.7222, 0.5291], ["O", 0.0722, 0.5595, 0.8541], ["O", 0.6743, 0.3748, 0.5434], ["Ga", 0.1796, 0.1523, 0.5503], ["N", 0.7521, 0.9112, 0.3294], ["N", 0.4176, 0.7969, 0.3283], ["Zr", 0.3518, 0.4794, 0.5747], ["O", 0.2922, 0.9715, 0.3412], ["Ga", 0.1249, 0.8491, 0.365], ["O", 0.1494, 0.9478, 0.7061], ["O", 0.5627, 0.9335, 0.4153], ["Ga", 0.4441, 0.9592, 0.3679], ["O", 0.994, 0.594, 0.6283], ["O", 0.9145, 0.0184, 0.6732], ["O", 0.702, 0.7284, 0.6443], ["Zr", 0.6592, 0.9518, 0.7426], ["Ga", 0.5106, 0.3617, 0.51], ["Ga", 0.0892, 0.3823, 0.5213], ["Zr", 0.9375, 0.3205, 0.4003], ["O", 0.2726, 0.7779, 0.5187], ["O", 0.6581, 0.4863, 0.3451], ["Ga", 0.2798, 0.1329, 0.354], ["Ga", 0.4479, 0.52, 0.809], ["O", 0.6194, 0.1205, 0.3476], ["Ga", 0.6179, 0.3053, 0.6799], ["O", 0.3184, 0.5851, 0.802], ["O", 0.3037, 0.3085, 0.5082], ["O", 0.4561, 0.0795, 0.4314], ["O", 0.7375, 0.2973, 0.4427], ["O", 0.891, 0.706, 0.709], ["Ga", 0.3373, 0.3045, 0.6712], ["O", 0.1418, 0.8246, 0.436], ["Ga", 0.9225, 0.565, 0.3766], ["Ga", 0.5595, 0.7368, 0.3385], ["O", 0.0022, 0.8155, 0.6219], ["O", 0.0179, 0.8668, 0.8002], ["Zr", 0.3512, 0.7529, 0.765], ["Ga", 0.6507, 0.5681, 0.4081], ["Ga", 0.2306, 0.633, 0.3436], ["O", 0.5288, 0.5257, 0.5394], ["O", 0.9746, 0.5546, 0.7469], ["Zr", 0.8597, 0.0653, 0.5034], ["Zr", 0.6233, 0.3045, 0.3765], ["O", 0.0221, 0.3422, 0.7775], ["O", 0.4218, 0.9432, 0.7134], ["O", 0.188, 0.7785, 0.7691], ["Zr", 0.9961, 0.1997, 0.7144], ["O", 0.4848, 0.7426, 0.7109], ["O", 0.2856, 0.6717, 0.4167], ["Zr", 0.8413, 0.4809, 0.4962], ["O", 0.283, 0.3709, 0.379], ["O", 0.2485, 0.5376, 0.285], ["Ga", 0.9963, 0.9111, 0.8669], ["Zr", 0.1393, 0.8234, 0.5666], ["O", 0.0027, 0.5164, 0.4362], ["O", 0.9604, 0.1832, 0.3484], ["Ga", 0.3346, 0.0414, 0.723], ["Ga", 0.5547, 0.6262, 0.6921], ["O", 0.2495, 0.8467, 0.6312], ["O", 0.0828, 0.6793, 0.3403], ["Ga", 0.0896, 0.5043, 0.6415], ["O", 0.027, 0.1755, 0.5463], ["O", 0.8073, 0.1164, 0.429], ["Ga", 0.2214, 0.275, 0.4403], ["O", 0.5942, 0.3947, 0.231], ["O", 0.4826, 0.9519, 0.5796], ["Zr", 0.503, 0.4352, 0.288], ["O", 0.2818, 0.5277, 0.5025], ["O", 0.2697, 0.269, 0.6049], ["O", 0.0183, 0.6738, 0.5135], ["Ga", 0.7399, 0.5362, 0.7416], ["O", 0.6401, 0.9487, 0.6612], ["O", 0.6527, 0.2061, 0.6362], ["Ga", 0.8859, 0.3658, 0.7395], ["O", 0.0452, 0.7867, 0.8884], ["Ga", 0.7072, 0.7048, 0.8138], ["O", 0.9347, 0.3906, 0.5271], ["O", 0.1565, 0.443, 0.591], ["O", 0.4284, 0.2111, 0.6852], ["Ga", 0.6284, 0.101, 0.4515], ["O", 0.5398, 0.758, 0.4982], ["O", 0.7165, 0.3547, 0.7424], ["O", 0.072, 0.2934, 0.8929], ["O", 0.2911, 0.3602, 0.828], ["O", 0.1282, 0.1137, 0.316], ["O", 0.8136, 0.8482, 0.8689], ["O", 0.5601, 0.3924, 0.4406], ["O", 0.7584, 0.849, 0.7614], ["N", 0.5445, 0.6459, 0.4017], ["O", 0.8288, 0.3898, 0.352], ["O", 0.7596, 0.9112, 0.56], ["O", 0.0639, 0.2898, 0.4565], ["O", 0.8099, 0.6124, 0.8099], ["Zr", 0.209, 0.1765, 0.7974], ["Ga", 0.9577, 0.0097, 0.3466], ["O", 0.5377, 0.624, 0.2839], ["N", 0.2213, 0.1171, 0.4233], ["Ga", 0.306, 0.0635, 0.4721], ["O", 0.5646, 0.6262, 0.8583], ["O", 0.2243, 0.6509, 0.6854], ["Ga", 0.4108, 0.6298, 0.4467], ["Ga", 0.7618, 0.9122, 0.6304], ["Zr", 0.0134, 0.6724, 0.813], ["H", 0.3398, 0.5731, 0.2715], ["H", 0.7509, 0.9334, 0.2908], ["H", 0.5794, 0.3058, 0.224], ["H", 0.4164, 0.814, 0.2892], ["H", 0.0909, 0.1548, 0.8883], ["H", 0.9997, 0.2779, 0.9163], ["H", 0.043, 0.7561, 0.9238], ["H", 0.7653, 0.8096, 0.9011]]}, "structure_after_r2scan": {"lattice_angstrom": [[11.424, 0.0, 0.0], [-5.712, 9.894, 0.0], [0.0, 0.0, 25.623]], "sites_fractional": [["W", 0.2763, 0.7057, 0.0677], ["Se", 0.9417, 0.3725, 0.0028], ["Se", 0.9421, 0.3733, 0.1331], ["W", 0.4415, 0.0389, 0.0679], ["Se", 0.1092, 0.7059, 0.0034], ["Se", 0.1089, 0.7058, 0.1328], ["W", 0.2753, 0.2057, 0.0676], ["Se", 0.9427, 0.8745, 0.0029], ["Se", 0.9418, 0.8724, 0.1329], ["W", 0.4415, 0.5391, 0.0669], ["Se", 0.1091, 0.2062, 0.0032], ["Se", 0.1095, 0.2067, 0.1334], ["W", 0.6089, 0.8727, 0.0677], ["Se", 0.2746, 0.5387, 0.0019], ["Se", 0.2763, 0.5393, 0.133], ["W", 0.6087, 0.374, 0.0674], ["Se", 0.2758, 0.0392, 0.0024], ["Se", 0.2756, 0.0399, 0.1333], ["W", 0.7752, 0.7056, 0.0674], ["Se", 0.4414, 0.3722, 0.0018], ["Se", 0.441, 0.373, 0.1321], ["W", 0.9422, 0.0404, 0.0682], ["Se", 0.6091, 0.7066, 0.0021], ["Se", 0.6082, 0.7049, 0.1327], ["W", 0.7753, 0.2061, 0.068], ["Se", 0.4425, 0.8729, 0.0025], ["Se", 0.4422, 0.8722, 0.1331], ["W", 0.941, 0.5393, 0.0677], ["Se", 0.6085, 0.2059, 0.0028], ["Se", 0.6084, 0.2071, 0.1327], ["W", 0.1096, 0.8737, 0.0679], ["Se", 0.7754, 0.5396, 0.0018], ["Se", 0.7753, 0.5398, 0.1328], ["W", 0.1091, 0.3731, 0.0679], ["Se", 0.7756, 0.0399, 0.0027], ["Se", 0.775, 0.0393, 0.1332], ["N", 0.1319, 0.9776, 0.5256], ["Ga", 0.4058, 0.7866, 0.5389], ["O", 0.658, 0.4718, 0.6634], ["N", 0.7851, 0.6803, 0.5342], ["O", 0.3898, 0.4717, 0.6539], ["Zr", 0.1076, 0.4193, 0.8367], ["O", 0.6645, 0.0901, 0.5179], ["O", 0.1763, 0.2438, 0.7215], ["Zr", 0.9228, 0.8854, 0.7323], ["N", 0.8099, 0.6059, 0.4277], ["Zr", 0.3918, 0.8203, 0.6476], ["O", 0.9564, 0.8681, 0.3762], ["O", 0.7719, 0.1351, 0.7426], ["Zr", 0.0604, 0.7211, 0.6871], ["O", 0.0764, 0.4392, 0.354], ["Ga", 0.1365, 0.6732, 0.4608], ["Ga", 0.695, 0.0251, 0.3672], ["Zr", 0.5638, 0.1506, 0.5646], ["O", 0.0882, 0.0697, 0.8765], ["O", 0.4129, 0.1648, 0.526], ["O", 0.3904, 0.6769, 0.5972], ["O", 0.9808, 0.0674, 0.7737], ["O", 0.4338, 0.2466, 0.3304], ["O", 0.8401, 0.9097, 0.4668], ["Zr", 0.1502, 0.3249, 0.3142], ["N", 0.5519, 0.5442, 0.7548], ["O", 0.9447, 0.3317, 0.6778], ["O", 0.4879, 0.8728, 0.7979], ["O", 0.293, 0.345, 0.2645], ["O", 0.303, 0.1, 0.7849], ["Zr", 0.9256, 0.7931, 0.4653], ["Zr", 0.7899, 0.6291, 0.6135], ["Ga", 0.642, 0.7142, 0.5286], ["O", 0.0401, 0.5411, 0.8535], ["O", 0.6501, 0.368, 0.5434], ["Ga", 0.154, 0.1449, 0.5477], ["N", 0.7313, 0.9065, 0.3294], ["N", 0.3955, 0.7906, 0.328], ["Zr", 0.3251, 0.4686, 0.5749], ["O", 0.2709, 0.9663, 0.3414], ["Ga", 0.1034, 0.845, 0.3653], ["O", 0.1144, 0.93, 0.7062], ["O", 0.5462, 0.9286, 0.414], ["Ga", 0.4226, 0.9519, 0.3677], ["O", 0.9566, 0.5719, 0.6296], ["O", 0.883, 0.0017, 0.6753], ["O", 0.6719, 0.7146, 0.6444], ["Zr", 0.6292, 0.9367, 0.7444], ["Ga", 0.4856, 0.3539, 0.5098], ["Ga", 0.0665, 0.3756, 0.5188], ["Zr", 0.9221, 0.3166, 0.3992], ["O", 0.2458, 0.7689, 0.5186], ["O", 0.6375, 0.4816, 0.345], ["Ga", 0.2609, 0.1296, 0.3521], ["Ga", 0.4151, 0.5026, 0.8083], ["O", 0.5979, 0.1154, 0.348], ["Ga", 0.5855, 0.2907, 0.679], ["O", 0.2867, 0.5677, 0.8014], ["O", 0.2815, 0.3043, 0.5078], ["O", 0.4298, 0.065, 0.4318], ["O", 0.7105, 0.2882, 0.4423], ["O", 0.86, 0.6915, 0.71], ["Ga", 0.3048, 0.289, 0.6708], ["O", 0.1195, 0.821, 0.4366], ["Ga", 0.8997, 0.5595, 0.3754], ["Ga", 0.5386, 0.7334, 0.3395], ["O", 0.9719, 0.7949, 0.6207], ["O", 0.9851, 0.8496, 0.8026], ["Zr", 0.3179, 0.7353, 0.7647], ["Ga", 0.6264, 0.5603, 0.4081], ["Ga", 0.2087, 0.6271, 0.342], ["O", 0.5051, 0.5184, 0.541], ["O", 0.9385, 0.5333, 0.7466], ["Zr", 0.8274, 0.0501, 0.5039], ["Zr", 0.6027, 0.2992, 0.3753], ["O", 0.9939, 0.328, 0.7772], ["O", 0.3864, 0.9261, 0.7135], ["O", 0.1531, 0.7589, 0.7683], ["Zr", 0.969, 0.1855, 0.7155], ["O", 0.4528, 0.7271, 0.7113], ["O", 0.2628, 0.6669, 0.416], ["Zr", 0.8148, 0.4686, 0.4945], ["O", 0.2681, 0.3644, 0.374], ["O", 0.2251, 0.5334, 0.2819], ["Ga", 0.9652, 0.8883, 0.8709], ["Zr", 0.1128, 0.8151, 0.565], ["O", 0.9807, 0.5108, 0.4348], ["O", 0.939, 0.1777, 0.3469], ["Ga", 0.3003, 0.0251, 0.722], ["Ga", 0.524, 0.6119, 0.6921], ["O", 0.2182, 0.8324, 0.6308], ["O", 0.0618, 0.6751, 0.3406], ["Ga", 0.0563, 0.486, 0.6408], ["O", 0.0016, 0.1688, 0.541], ["O", 0.7907, 0.1137, 0.4294], ["Ga", 0.2069, 0.2755, 0.4376], ["O", 0.5938, 0.4168, 0.2304], ["O", 0.4547, 0.9406, 0.5803], ["Zr", 0.4847, 0.4338, 0.2867], ["O", 0.2621, 0.5252, 0.5031], ["O", 0.2391, 0.2575, 0.6041], ["O", 0.9905, 0.6636, 0.513], ["Ga", 0.7097, 0.5199, 0.7413], ["O", 0.6097, 0.9351, 0.6632], ["O", 0.6242, 0.1948, 0.635], ["Ga", 0.8511, 0.3448, 0.739], ["O", 0.0154, 0.7629, 0.8886], ["Ga", 0.6754, 0.6857, 0.8151], ["O", 0.9087, 0.3777, 0.524], ["O", 0.1292, 0.434, 0.5891], ["O", 0.3954, 0.1942, 0.6838], ["Ga", 0.6045, 0.0931, 0.4506], ["O", 0.516, 0.7539, 0.4983], ["O", 0.6824, 0.3368, 0.7415], ["O", 0.0336, 0.2677, 0.8909], ["O", 0.2597, 0.3424, 0.8282], ["O", 0.1086, 0.1093, 0.3145], ["O", 0.7826, 0.8235, 0.8717], ["O", 0.536, 0.3848, 0.4405], ["O", 0.7265, 0.8326, 0.7637], ["N", 0.5211, 0.6393, 0.4023], ["O", 0.8077, 0.3838, 0.3519], ["O", 0.7312, 0.9017, 0.5616], ["O", 0.0568, 0.3001, 0.4521], ["O", 0.7772, 0.5937, 0.8099], ["Zr", 0.1763, 0.1569, 0.7999], ["Ga", 0.9379, 0.0058, 0.3457], ["O", 0.5166, 0.6206, 0.2852], ["N", 0.2039, 0.1162, 0.4217], ["Ga", 0.2787, 0.0523, 0.4704], ["O", 0.5302, 0.6082, 0.8583], ["O", 0.1911, 0.6342, 0.6843], ["Ga", 0.3879, 0.6263, 0.4467], ["Ga", 0.7311, 0.8986, 0.632], ["Zr", 0.981, 0.6531, 0.8127], ["H", 0.3152, 0.5693, 0.2674], ["H", 0.7295, 0.9265, 0.2905], ["H", 0.6065, 0.3407, 0.2244], ["H", 0.3966, 0.8086, 0.2888], ["H", 0.0582, 0.1328, 0.8899], ["H", 0.9526, 0.2454, 0.9104], ["H", 0.0304, 0.7381, 0.923], ["H", 0.7281, 0.7878, 0.9029]]}, "definitions": "The barrier for holes is the channel's valence edge less the insulator's, and that for electrons is the insulator's conduction edge less the channel's. By our own rule, the glass's valence edge passes over one filled level for every 20 anions, which in oxides usually puts it 0.2 to 0.7 eV under the highest, and with nitrogen can put it further. Its conduction edge passes over up to as many empty levels that are spread over fewer than ten atoms.", "run_times": ["r²SCAN and HSE06 on the channel in our DFT code, 2 runs (3 to 12 atoms): 24 to 45 s each on 16 vCPUs (AMD EPYC, Intel Xeon).", "melt, quench and vibrations of the glass with PET-MAD, 6 runs (118 atoms): 2,119 to 3,354 s each on 4 vCPUs (AMD EPYC).", "r²SCAN relaxation of the glass in our DFT code, 6 runs (118 atoms): 194 to 654 s each on 16 vCPUs (AMD EPYC).", "levels of the glass in our DFT code, once with HSE06 and twice with dielectric-dependent PBE0, 6 runs (118 atoms): 356 to 758 s each on 16 vCPUs (AMD EPYC, Intel Xeon).", "melt and quench of the film with PET-MAD, 16 runs (143 atoms): 2,160 to 3,757 s each on 4 vCPUs (AMD EPYC).", "relaxation of the sheet on the film with PET-MAD and D3, 16 runs (179 atoms): 588 to 1,234 s each on 4 vCPUs (AMD EPYC).", "r²SCAN+rVV10 relaxation of the stack in our DFT code, 16 runs (179 atoms): 93 to 148 s each on 16 vCPUs (AMD EPYC, Intel Xeon)."]}